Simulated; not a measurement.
{"formula": "BaSrAu3", "space_group": "Cmcm", "property": "electric field gradients and quadrupole couplings", "method": {"name": "r²SCAN", "program": "dft", "known_error": "These runs use's own PAW data, which differ from the ground state's."}, "notes": ["The gradients are for atoms at rest. Vzz is the tensor's principal value of largest size. A coupling is the size of eQVzz/h, for the isotope's tabulated quadrupole moment Q (Stone, IAEA, INDC(NDS)-0833, 2021). A site's number counts its element's sites in the structure's order.", "Spin–orbit coupling is left out, which can move the gradients at and beside Au. In our tests it moved some heavy elements' by next to nothing, and Bi's in Bi₂Se₃ by over half."], "caution": "Some of these results are doubtful; see the notes after them.", "structure": {"cell": {"a": 4.245, "b": 29.002, "c": 4.706}, "sites": [["Ba", "4c", 0, 0.0724, 0.25], ["Sr", "4c", 0, 0.7956, 0.25], ["Au", "4c", 0, 0.3776, 0.25], ["Au", "4c", 0, 0.4742, 0.25], ["Au", "4c", 0, 0.6814, 0.25]], "relaxed_in": "r²SCAN", "starting_structure": "a calculated one from the Alexandria database"}, "values": {"sites": {"Ba": {"Vzz_1e21_V_per_m2": 2.1, "asymmetry": 0.01, "isotope": "137Ba", "quadrupole_coupling_size_MHz": 12.0, "highest_NQR_line_MHz": 6.0}, "Sr": {"Vzz_1e21_V_per_m2": 1.03, "asymmetry": 0.23, "isotope": "87Sr", "quadrupole_coupling_size_MHz": 7.61, "highest_NQR_line_MHz": 1.26}, "Au1": {"Vzz_1e21_V_per_m2": 24.0, "asymmetry": 0.54, "Vzz_axis": "along a", "isotope": "197Au", "quadrupole_coupling_size_MHz": 317, "highest_NQR_line_MHz": 166}, "Au2": {"Vzz_1e21_V_per_m2": 28.2, "asymmetry": 0.14, "Vzz_axis": "along a", "isotope": "197Au", "quadrupole_coupling_size_MHz": 374, "highest_NQR_line_MHz": 187}, "Au3": {"Vzz_1e21_V_per_m2": 17.2, "asymmetry": 0.08, "Vzz_axis": "along a", "isotope": "197Au", "quadrupole_coupling_size_MHz": 227, "highest_NQR_line_MHz": 114}}}, "ground_state": {"method": "r²SCAN", "program": "dft", "energy_above_hull_meV_per_atom": 6, "magnetic_order": "none"}, "notes_on_the_results": {"notes": ["By Löwdin's projections in the DFT code, Au1's d orbitals hold 9.74 electrons, and dxy + dx²−y² − (dxz + dyz)/2 − dz² is 0.00, with z along the axis of Vzz; Au2's d orbitals hold 9.75 electrons, and dxy + dx²−y² − (dxz + dyz)/2 − dz² is −0.01, with z along the axis of Vzz; Au3's d orbitals hold 9.73 electrons, and dxy + dx²−y² − (dxz + dyz)/2 − dz² is −0.01, with z along the axis of Vzz. These counts move charge from anions to cations, so they compare only between sites with like neighbours, and to about 0.03 electron. A positive imbalance makes Vzz more positive, but uneven p orbitals, which aren't counted, often outweigh it.", "The gradient at Au1, Au2 and Au3 is less sure than the known error says. Those of linear gold(I) were 11 to 38% too small, and those of square-planar gold(III) up to 1.9 mm/s off, most of all where the measured one is near zero.", "At Ba and Sr, a coarser mesh of k-points may change the gradient by up to a quarter, or by 0.04 × 10²¹ V/m² where it is small."]}, "run_times": {"this_property": ["r²SCAN single point with electric field gradients (10 atoms, 1,440 k-points): 67 s on 16 vCPUs (Intel Xeon).", "r²SCAN single point with electric field gradients on a coarser k-mesh as a check (10 atoms, 630 k-points): 70 s on 4 vCPUs (Intel Xeon).", "r²SCAN single point (10 atoms, 432 k-points): 17 s on 16 vCPUs (AMD EPYC).", "Together these used 27 vCPU-minutes."]}}